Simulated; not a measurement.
{"formula": "Be2SnGeAs4", "space_group": "I-4", "property": "Seebeck coefficient against doping and temperature", "of": {"carriers": "holes"}, "method": {"name": "Boltzmann equation at a constant relaxation time, on HSE06's bands with spin–orbit coupling, as our own script fitted them to its levels and r²SCAN's", "program": "The DFT code and BoltzTraP2 26.3.1", "known_error": "In our tests on 16 doped crystals with gaps under 1 eV in r²SCAN, it missed 66 measured coefficients by 20 μV/K in the median, and nine in ten by under 70."}, "notes": ["Each mass is that of one parabolic band with as many holes and the same conductivity or Seebeck coefficient.", "The values without an axis are for grains of all orientations side by side.", "While one sign of carrier conducts, the coefficient depends on how the relaxation time changes with energy, and not on its length. The second set of values has scattering in proportion to the density of states, which in doped crystals missed measurements by more, nearly always falling short, and sometimes had the wrong sign.", "Doping only moves the Fermi level in the static crystal's bands, which is crude at 10²¹ per cm³. Phonon drag and polarons are left out, and whether the crystal can be so doped or so heated isn't calculated.", "The remaining notes are on the crystal's structure and ground state.", "With spin–orbit coupling a gap in r²SCAN is usually too narrow, so it needn't be nearer the real one than the gap without."], "values": {"net_doping_per_cm3": [1e+18, 1e+19, 1e+20, 1e+21], "seebeck_coefficient_microvolt_per_K": {"300 K": [373, 208, 92, 32], "600 K": [520, 329, 166, 64], "900 K": [598, 404, 224, 93]}, "seebeck_coefficient_with_scattering_by_density_of_states_microvolt_per_K": {"300 K": [256, 101, 42, 12], "600 K": [397, 212, 88, 26], "900 K": [482, 290, 132, 42]}, "seebeck_coefficient_by_axis_microvolt_per_K": {"a": {"300 K": [368, 205, 92, 32], "600 K": [519, 328, 166, 63], "900 K": [596, 402, 222, 92]}, "c": {"300 K": [385, 214, 91, 33], "600 K": [525, 333, 168, 65], "900 K": [603, 408, 227, 95]}}, "conductivity_over_relaxation_time_1e18_per_ohm_m_s": {"300 K": [0.084, 0.77, 7.0, 61], "600 K": [0.073, 0.72, 6.8, 61], "900 K": [0.069, 0.68, 6.6, 60]}, "conductivity_over_relaxation_time_by_axis_1e18_per_ohm_m_s": {"a": {"300 K": [0.091, 0.82, 7.4, 63], "600 K": [0.077, 0.76, 7.2, 62], "900 K": [0.072, 0.71, 6.9, 62]}, "c": {"300 K": [0.07, 0.67, 6.3, 58], "600 K": [0.064, 0.64, 6.1, 57], "900 K": [0.062, 0.61, 6.0, 56]}}, "undoped_seebeck_coefficient_microvolt_per_K": {"600 K": 6, "900 K": 12}, "undoped_seebeck_coefficient_with_scattering_by_density_of_states_microvolt_per_K": {"600 K": 421, "900 K": 264}, "undoped_seebeck_coefficient_by_axis_microvolt_per_K": {"a": {"600 K": -114, "900 K": -72}, "c": {"600 K": 430, "900 K": 294}}, "undoped_conductivity_over_relaxation_time_1e18_per_ohm_m_s": {"600 K": 4.1e-05, "900 K": 0.0043}, "undoped_conductivity_over_relaxation_time_by_axis_1e18_per_ohm_m_s": {"a": {"600 K": 4.8e-05, "900 K": 0.0049}, "c": {"600 K": 2.7e-05, "900 K": 0.003}}, "undoped_carriers_of_each_sign_per_cm3": {"600 K": 290000000000000.0, "900 K": 3.2e+16}, "fermi_level_below_the_valence_band_top_eV": {"300 K": [-0.03, 0.04, 0.16, 0.46], "600 K": [-0.15, -0.03, 0.13, 0.45], "900 K": [-0.3, -0.12, 0.09, 0.43]}, "conductivity_mass_in_electron_masses": {"300 K": [0.33, 0.36, 0.4, 0.46], "600 K": [0.39, 0.39, 0.41, 0.46], "900 K": [0.41, 0.41, 0.43, 0.47]}, "seebeck_mass_in_electron_masses": {"300 K": [0.39, 0.48, 0.7, 1.1], "600 K": [0.62, 0.64, 0.77, 1.1], "900 K": [0.76, 0.77, 0.84, 1.1]}, "highest_power_factor_over_relaxation_time_1e10_W_per_m_K2_s": {"300 K": 6.7, "600 K": 25, "900 K": 52}, "doping_at_that_power_factor_per_cm3": {"300 K": 5e+20, "600 K": 7e+20, "900 K": 1e+21}, "seebeck_coefficient_at_that_power_factor_microvolt_per_K": {"300 K": 47, "600 K": 75, "900 K": 93}, "with_a_coefficient_of_at_least_100_microvolt_per_K": {"highest_power_factor_over_relaxation_time_1e10_W_per_m_K2_s": {"300 K": 5.8, "600 K": 24, "900 K": 51}, "doping_at_that_power_factor_per_cm3": {"300 K": 8e+19, "600 K": 4e+20, "900 K": 8e+20}, "seebeck_coefficient_at_that_power_factor_microvolt_per_K": {"300 K": 102, "600 K": 100, "900 K": 101}}, "gap_of_these_bands_eV": 1.19}, "structure": {"cell": {"a": 5.509, "c": 11.079}, "sites": [["Be", "2a", 0, 0, 0], ["Be", "2c", 0, 0.5, 0.25], ["Sn", "2b", 0, 0, 0.5], ["Ge", "2d", 0, 0.5, 0.75], ["As", "8g", 0.21, 0.2363, 0.1298]], "relaxed_in": "r²SCAN", "starting_structure": "a calculated one from the Open Quantum Materials Database"}, "ground_state": {"method": "r²SCAN", "program": "dft", "energy_above_hull_meV_per_atom": 11, "magnetic_order": "none"}, "notes_on_the_results": {"notes": ["The bands are r²SCAN's, corrected by a fit to HSE06's own levels at 42 k-points. Near the edges the fit misses a point that is left out of it by about 3 meV, on average.", "The bands have a gap of 1.19 eV, against a gap of 0.84 eV in r²SCAN with spin–orbit coupling.", "Within 0.3 eV of their top, the valence bands have maxima at Γ (one valley) and at Γ (one valley, 0.08 eV lower).", "The sums count the calculated bands' states within 1.2 eV of the band edges, with BoltzTraP2's limit on the Fermi function's argument (fd._FD_XMAX) set to 60. For the second set, our script finds the mean squared velocity at each energy in bins of 0.005 meV, on up to eight randomly shifted k-meshes.", "BoltzTraP2 interpolated the bands from 432 k-points that symmetry leaves distinct, and misses further points near the edges by about 1 meV. As a check, the sums were repeated with those further points in the interpolation, with other random shifts. That changes the given tables of Seebeck coefficients and conductivities by 1% or less, with a coefficient's size taken as at least 86 μV/K and at most 500.", "The undoped values hang on the gap, and the coefficient above all on the assumption that electrons and holes have the same relaxation time. At 600 and 900 K they hold only for a perfect crystal, since a real one's defects can outnumber so few carriers. At 300 K so few carriers cross the gap that they aren't given.", "The highest power factor is sought among the dopings of 10¹⁷ to 10²¹ per cm³ that give the coefficient the carriers' own sign, and leave the Fermi level within 0.5 eV of the gap. At 900 K it is still rising at one of those limits. At 300, 600 and 900 K its coefficient is under 100 μV/K in size, so the carriers' own conduction of heat would leave a poor thermoelectric.", "The remaining notes are on the crystal's structure and ground state.", "At its size, the gap in r²SCAN is typically 20 to 40% too narrow, by our tests, and can be under half the real one."]}, "run_times": {"this_property": ["r²SCAN+SOC single point with band energies, 8 runs (8 atoms, 128 k-points): from 11 s (bands at 16 k-points) to 34 s (bands at 108 k-points) on 16 vCPUs (AMD EPYC), summing to 3.4 min.", "Gaussian-process model of a hybrid's correction to the bands, 3 runs: 3 s each on 4 vCPUs, summing to 9 s.", "HSE06+SOC single point with band energies, 2 runs (8 atoms, 3×3×3 k-mesh, light settings): 2.2 min (bands at 16 k-points) and 2.7 min (bands at 20 k-points) on 16 vCPUs (AMD EPYC).", "BoltzTraP2, band interpolation and Boltzmann transport, 2 runs (8 atoms, 16 bands): 43 s (472 irreducible k-points) and 45 s (432 irreducible k-points) on 4 vCPUs (AMD EPYC).", "BoltzTraP2, band interpolation and search for valleys (8 atoms, 16 bands, 432 irreducible k-points): 23 s on 4 vCPUs (AMD EPYC).", "Together these used 2.3 vCPU-hours."]}}